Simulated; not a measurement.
{"formula": "Be2SnGeAs4", "space_group": "I-4", "property": "piezoelectric response", "method": {"name": "r²SCAN, from the Berry phases and stresses of strained cells, the Born charges and the vibrations at Γ, at 0 K", "program": "dft", "known_error": "In our tests of r²SCAN on three crystals like wurtzite, d₃₃ was 2 to 20% from the measured one, and a soft crystal's coefficients, or those whose electrons' and atoms' parts largely cancel, can be much further off."}, "notes": ["The coefficients are the independent ones of one domain, in Voigt's notation, with x along a and y in the plane of a and b. e is for a held strain, and d for a free crystal.", "The values leave out spin–orbit coupling.", "The remaining notes are on the crystal's structure and ground state.", "With spin–orbit coupling a gap in r²SCAN is usually too narrow, so it needn't be nearer the real one than the gap without."], "caution": "Some of these results are doubtful; see the notes after them.", "structure": {"cell": {"a": 5.509, "c": 11.079}, "sites": [["Be", "2a", 0, 0, 0], ["Be", "2c", 0, 0.5, 0.25], ["Sn", "2b", 0, 0, 0.5], ["Ge", "2d", 0, 0.5, 0.75], ["As", "8g", 0.21, 0.2363, 0.1298]], "relaxed_in": "r²SCAN", "starting_structure": "a calculated one from the Open Quantum Materials Database"}, "values": {"largest_longitudinal_e_C_per_m2": 0.12, "largest_longitudinal_d_pC_per_N": 1.0, "largest_shear_d_pC_per_N": 1.8, "size_of_hydrostatic_d_pC_per_N": 0.0, "largest_longitudinal_g_mV_m_per_N": 8.7, "largest_thickness_coupling_k2_percent": 0.1, "largest_shear_thickness_coupling_k2_percent": 0.2, "largest_clamped_film_e31f_C_per_m2": 0.12, "largest_harvesting_figure_GPa": 0.1, "e_C_per_m2": {"e14": -0.1, "e15": -0.01, "e31": -0.01, "e36": -0.11}, "d_pC_per_N": {"d14": -1.7, "d15": -0.1, "d31": -0.1, "d36": -1.8}, "elastic_constants_GPa": {"C11": 122, "C12": 48.1, "C13": 46.0, "C33": 124, "C44": 62.3, "C66": 64.4, "C16": 0.2}}, "ground_state": {"method": "r²SCAN", "program": "dft", "energy_above_hull_meV_per_atom": 11, "magnetic_order": "none"}, "notes_on_the_results": {"notes": ["The longitudinal e is largest in size along (x, y, z) = (0.58, 0.58, 0.58), at −0.12 C/m². Of that, −0.58 comes from the electrons with the atoms held, and +0.46 from the atoms' shifts.", "A plate's most nearly longitudinal thickness vibration has a coupling k² of up to 0.1%, with the plate's normal along (x, y, z) = (0.60, 0.55, 0.58). Along it, the static permittivity with the cell held is 12.8, and the stiffness against stretching is 156 GPa. A shear thickness vibration's k² is up to 0.2%, with the normal along (x, y, z) = (0.02, 0.70, 0.71). Its motion is along (x, y, z) = (1.00, −0.02, −0.02), with an e of 0.11 C/m² in size and a stiffness at zero field of 63.3 GPa. The static permittivity along that normal is 12.8.", "In a film that its substrate holds in the plane, the transverse coefficient e₃₁,f, which is the charge on its faces for a stretch in the plane, is up to 0.12 C/m² in size, with the film's normal along c. With that normal, e₃₁,f is −0.12 C/m² for a stretch along (x, y, z) = (0.73, 0.68, 0.00), against +0.12 for one across that. Of the −0.12, −0.54 comes from the electrons with the atoms held, and +0.42 from the atoms' shifts. The harvesting figure e₃₁,f²/ε is up to 0.1 GPa, with the normal along c, where the film's relative permittivity is 12.8.", "In size, the largest longitudinal d is 1.0 pC/N, along (x, y, z) = (0.60, 0.55, 0.58). The largest voltage coefficient g of a plate with electrodes on its faces, which is d over the free crystal's permittivity, both along its normal, is 8.7 mV m/N, along (x, y, z) = (0.60, 0.55, 0.58). The largest shear coefficient of any cut is 1.8 pC/N in size, with the field along c, and the shear in the plane normal to the field. The crystal isn't polar, so an equal pressure on all sides gives no polarisation.", "The electrons' and the atoms' parts largely cancel, so e and the figures that follow from it are rough.", "The remaining notes are on the crystal's structure and ground state.", "At its size, the gap in r²SCAN is typically 20 to 40% too narrow, by our tests, and can be under half the real one."]}, "run_times": {"this_property": ["r²SCAN DFPT Γ-point phonons, permittivity and Born charges with their ground state (8 atoms, 128 k-points, 432-point k-mesh for the density and further k-points of its own for the field's response): 59 s on 16 vCPUs (AMD EPYC).", "r²SCAN single point with Berry-phase polarisation, 5 runs (8 atoms, 6×6×6 k-mesh): 32 to 68 s each on 4 vCPUs (AMD EPYC), summing to 4.3 min.", "Together these used 33 vCPU-minutes."]}}